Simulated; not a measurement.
{"formula": "Na2In2Se3S", "space_group": "C2", "property": "lattice thermal conductivity", "of": {"temperature_K": 300}, "method": {"name": "harmonic phonons by finite displacements in r²SCAN+rVV10", "program": "Our DFT code for the forces and phonopy 4.13 for the interpolation, with our own scripts for the force constants and sums", "known_error": "In our tests of r²SCAN, 11 of 136 crystals with a measured structure had an imaginary mode, and in 7 crystals whose lowest mode was at 20i to 73i cm⁻¹, VASP's lay within 9 cm⁻¹ of it."}, "notes": ["Wavevectors q are in the reciprocal axes of the conventional cell.", "The remaining notes are on the crystal's structure and ground state.", "The gap in r²SCAN+rVV10 is typically 20 to 30% too narrow, by our tests."], "caution": "Some of these results are doubtful; see the notes after them.", "values": {"conductivity_W_per_m_K": null}, "structure": {"cell": {"a": 11.921, "b": 6.788, "c": 6.721, "beta": 123.3}, "sites": [["Na", "4c", 0.1143, 0, 0.8552], ["In", "4c", 0.1234, 0.5148, 0.3775], ["Se", "2a", 0, 0.2973, 0], ["Se", "4c", 0.2501, 0.2641, 0.7202], ["S", "2b", 0, 0.7199, 0.5]], "relaxed_in": "r²SCAN+rVV10", "starting_structure": "a calculated one from the Open Quantum Materials Database"}, "ground_state": {"method": "r²SCAN+rVV10", "program": "our DFT code", "energy_above_hull_meV_per_atom": 49, "magnetic_order": "none"}, "notes_on_the_results": {"notes": ["No conductivity was calculated, since the Boltzmann equation needs every phonon to be real.", "There are imaginary modes at 3 of the 7 wavevectors that were calculated. The lowest calculated mode is 13i cm⁻¹ at q = (1/2, 0, −1/2). It has 48% of its kinetic energy on Se, 24% on In and 24% on Na. Na moves furthest. So the crystal would probably distort at 0 K, unless zero-point motion prevents it. Heat can make such a structure stable, which harmonic phonons can't show."]}, "run_times": {"this_property": ["Our DFT code, r²SCAN+rVV10 single point (8 atoms, 128 k-points): 33 s on 4 vCPUs (Intel Xeon).", "Our DFT code, r²SCAN+rVV10 single point, 126 runs: from 6 s (8 atoms, 128 k-points) to 80 s (32 atoms, 32 k-points) on 16 vCPUs, summing to 45 min.", "Our DFT code, r²SCAN DFPT permittivity and Born charges with their ground state (8 atoms, 4×4×4 k-mesh, further k-points of its own for the field's response): 31 s on 16 vCPUs (Intel Xeon).", "phonopy, phonon spectrum and thermal properties from given force constants (8 atoms): 3 s on 4 vCPUs (AMD EPYC).", "phonopy, phonon density of states from given force constants (8 atoms): 2 s on 4 vCPUs (AMD EPYC).", "Together these used 12 vCPU-hours."]}}